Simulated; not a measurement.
{"formula": "CH8CuN2O5P2", "space_group": "C2/c", "property": "relaxed structure and formation energy", "method": {"name": "r²SCAN+rVV10", "program": "dft", "known_error": "On molecular and organic crystals with hydrogen in our tests, none with a Hubbard U, it put 14 formation energies 0.1 eV per atom below their measured enthalpies, and made volumes 5% too small, on average. Its competing phases and elements may have used any of our builds. Put on one zero, their energies agreed within 0.13 meV per atom in nine of ten, but about one magnetic run in fifty ended in another state."}, "notes": ["The hull is built from a list of measured and predicted phases of these elements, in the same method. Most of those were relaxed by a learned potential and then loosely by DFT, which in a few left the potential's cell as it was.", "In our tests the cohesive energies of 22 transition metals missed by 0.4 eV per atom on average, and a compound carries its elements' errors in proportion.", "The formation energy leaves out zero-point energy, which matters with so much hydrogen, and in our tests those of compounds rich in N–H bonds lay 0.06 to 0.19 eV per atom below their measured enthalpies.", "An organic compound can lie far above the hull and still keep, since its bonds change only over high barriers.", "The groups are judged by their atoms' distances, and leave out bonds to metals.", "A label such as H1 counts that element's sites, in the structure's order.", "The formation energy is relative to N₂ molecules, H₂ molecules, fcc Cu, graphite, black P (measured enthalpies usually start from red P or else from white P, which lies higher) and O₂ molecules.", "Our list of phases has no other structure of this formula, so none was compared.", "r²SCAN binds monovalent Cu in oxides too weakly against divalent Cu and the metal, by about 0.1 eV for each Cu atom in our test against measurement. So it makes Cu₂O unstable against CuO and Cu, though the real one is stable.", "Without a U, the gap in r²SCAN+rVV10 of a compound with moments on an open d shell can be several times too narrow.", "r²SCAN+rVV10 can choose the wrong magnetic order, or give one to a crystal that really has none."], "caution": "Some of these results are doubtful; see the notes after them.", "values": {"formation_energy_eV_per_atom": -0.851, "energy_above_hull_meV_per_atom": 246, "cohesive_energy_eV_per_atom": 4.09, "band_gap_eV": 1.2, "gap_is_direct": false, "least_direct_gap_eV": 1.23, "density_g_per_cm3": 2.38, "volume_Å3_per_atom": 9.29, "magnetic_order": "ferromagnetic", "kind_of_order_is_decided_in_this_method": false, "net_moment_μB_per_formula_unit": 1.0, "covalent_groups_of_non_metals_per_formula_unit": {"CH4N2O": 1, "H2PO2": 2}, "dimensions_of_bonding": 1, "is_polar": false, "nearest_neighbours_Å": {"N–H": 1.01, "C–O": 1.26, "H–P": 1.4, "P–O": 1.52, "Cu–O": 1.96}, "neighbours": {"N": "2 H at 1.01 and 1.02 Å (118° apart) and 1 C at 1.35 Å", "H1": "1 N at 1.02 Å, facing 1 O at 1.95 Å (N–H···O 163°)", "H2": "1 N at 1.01 Å, facing 1 O at 2.03 Å (N–H···O 155°)", "H3 and H4": "1 P at 1.40 Å", "Cu": "6 O (2 at 1.96, 2 at 1.98 and 2 at 2.37 Å) [CuO₆ octahedron, uneven bonds, angles 87 to 93°]", "C": "1 O at 1.26 Å and 2 N at 1.35 Å", "P": "2 H at 1.40 Å and 2 O at 1.52 Å (O–P–O 118°)", "O1": "1 C at 1.26 Å and 2 Cu at 2.37 Å", "O2 and O3": "1 P at 1.52 Å and 1 Cu at 1.96 to 1.98 Å (P–O–Cu 122 to 123°)"}, "lowest_mixture_of_other_formulas": [{"formula": "(NH4)4P4O12", "space_group": "Cmce", "share_of_atoms": 0.568, "formation_energy_eV_per_atom": -1.334, "structure_is_from": "the Materials Project"}, {"formula": "(NH4)4P2O7", "space_group": "C2/c", "share_of_atoms": 0.305, "formation_energy_eV_per_atom": -1.087, "structure_is_from": "the Materials Project"}, {"formula": "Cu2P", "space_group": "Fm-3m", "share_of_atoms": 0.063, "formation_energy_eV_per_atom": -0.118, "structure_is_from": "Alexandria"}, {"formula": "C", "share_of_atoms": 0.053}, {"formula": "Cu", "share_of_atoms": 0.011}], "energy_above_that_mixture_meV_per_atom": 246}, "measured": ["Measured at 100 K: a = 12.359 Å, b = 7.446 Å, c = 8.220 Å and β = 99.84° (Naumov et al., Acta Crystallographica C, 2001; COD 2012060). The relaxed volume is 5.2% smaller. In the measured cell, the relaxed fractional coordinates put every atom but H within 0.08 Å of its measured place, and every H within 0.26 Å. A measured place of H is often rough, above all where it was found with X-rays, which hardly see H and put it too near the atom that it is bonded to.", "Measured: volume 9.72 Å³/atom (15 K, diffraction)."], "structure": {"cell": {"a": 11.878, "b": 7.375, "c": 8.174, "beta": 99.43}, "sites": [["N", "8f", 0.074, 0.4275, 0.3619], ["H", "8f", 0.0652, 0.4368, 0.8785], ["H", "8f", 0.1142, 0.3526, 0.4581], ["H", "8f", 0.2235, 0.0483, 0.3421], ["H", "8f", 0.2263, 0.2589, 0.1704], ["Cu", "4a", 0, 0, 0], ["C", "4e", 0, 0.3344, 0.25], ["P", "8f", 0.1795, 0.1245, 0.7963], ["O", "4e", 0, 0.1635, 0.25], ["O", "8f", 0.0973, 0.1784, 0.913], ["O", "8f", 0.1361, 0.1337, 0.6109]], "relaxed_in": "r²SCAN+rVV10", "before_relaxation": {"source": "a measured one from the Crystallography Open Database", "space_group": "C2/c", "cell": {"a": 12.359, "b": 7.446, "c": 8.22, "beta": 99.84}, "sites": [["N", "8f", 0.071, 0.4268, 0.3624], ["H", "8f", 0.069, 0.47, 0.878], ["H", "8f", 0.107, 0.367, 0.441], ["H", "8f", 0.2168, 0.043, 0.338], ["H", "8f", 0.237, 0.273, 0.166], ["Cu", "4a", 0, 0, 0], ["C", "4e", 0, 0.3341, 0.25], ["P", "8f", 0.1745, 0.1249, 0.7978], ["O", "4e", 0, 0.1643, 0.25], ["O", "8f", 0.0967, 0.1761, 0.9155], ["O", "8f", 0.1305, 0.1343, 0.6137]]}}, "notes_on_the_results": {"notes": ["DFT reaches this structure both by itself and after a learned potential has taken the relaxation's first steps. No distortion of lower symmetry was looked for, except any that an order of spins or orbitals brings, so the crystal may be unstable against one.", "The lowest orders that were compared lie within 1 meV per magnetic atom of each other, so in this method the crystal would order only below about 10 K, if at all, unless other pairs of spins couple more strongly.", "Its volume ends 5% smaller than in the measured structure from which it began. The calculation leaves out thermal and zero-point expansion.", "Through its 6 O, Cu shares corners with 2 Cu (Cu–O–Cu 119°) and 2 C. Through its 2 N and 1 O, C shares corners with 2 Cu. That count leaves out P.", "The strongest bonds, judged by their lengths, form chains, and the shortest contact between those is H–O at 1.95 Å. Between atoms other than H it is N–O at 2.94 Å.", "The relaxed crystal is itself among the listed phases, one from the Materials Project, and the Materials Project or the COD lists a sample in its space group.", "The magnetic order is undecided, since the lowest states are too close to rank with confidence.", "The gap depends on the order: in r²SCAN+rVV10 and on the same k-points, another state, with opposed spins and no net moment, has a gap that is 0.21 eV wider.", "The band gap is indirect, from the zone-boundary point k = (0.5, 0.5, 0) to a point near k = (0.5, 0, −0.25). Both edges of the gap belong to the minority spin. The least direct gap within one spin lies at the zone-boundary point k = (0.5, 0.5, 0). Here k is in the reciprocal axes of the conventional cell."]}, "run_times": {"relaxation_and_ground_state": ["The learned potential PET-MAD, first guess at the structure, which DFT may not use (38 atoms): 25 s on 4 vCPUs (AMD EPYC).", "r²SCAN+rVV10 single point, 13 runs: from 7 s (38 atoms, 30 k-points, light settings) to 16 s (76 atoms, 16 k-points, spin-polarised, light settings) on 16 vCPUs (AMD EPYC), summing to 2.5 min.", "r²SCAN+rVV10 relaxation, 4 runs (38 atoms, spin-polarised): from 21 s (18 k-points, 9 steps) to 36 s (128 k-points, 2 steps) on 16 vCPUs (AMD EPYC), summing to 1.9 min.", "r²SCAN+rVV10 single point with band energies, 2 runs (38 atoms, 128 k-points, spin-polarised): 22 s (bands at 19 k-points) and 37 s (bands at 76 k-points) on 16 vCPUs (AMD EPYC).", "Together these used 88 vCPU-minutes."]}}